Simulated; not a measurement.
{"formula": "Na2Mn2Cl7", "space_group": "C2/m", "property": "magnetic ground state among collinear orders", "method": {"name": "r²SCAN+U+rVV10 (U = 1.7 eV on Mn)", "program": "dft", "known_error": "On oxides and halides with a U in our tests, it told rightly whether a magnet has a net moment or is an antiferromagnet in 158 of 184, missed measured ordered moments by 0.3 μB on average, and gave an order to 10 of 11 that really have none. Its competing phases and elements may have used any of our builds. Put on one zero, their energies agreed within 0.13 meV per atom in nine of ten, but about one magnetic run in fifty ended in another state."}, "notes": ["The moments are spins alone, and a site's is that within a sphere whose radius is about 0.4 of its atom's shortest bond.", "A label such as Cl1 counts that element's sites, in the structure's order.", "In our tests on five chlorides and bromides, the gap in r²SCAN with a U was up to 1.5 eV too narrow."], "caution": "Some of these results are doubtful; see the notes after them.", "structure": {"cell": {"a": 7.77, "b": 11.742, "c": 6.501, "beta": 95.47}, "sites": [["Na", "4g", 0, 0.3029, 0], ["Mn", "4i", 0.2774, 0, 0.376], ["Cl", "2c", 0, 0, 0.5], ["Cl", "4i", 0.4239, 0, 0.732], ["Cl", "8j", 0.2362, 0.1816, 0.2437]], "relaxed_in": "r²SCAN+U+rVV10 (U = 1.7 eV on Mn)", "starting_structure": "a calculated one from the Alexandria database"}, "values": {"magnetic_order": "antiferromagnetic", "kind_of_order_is_decided_in_this_method": false, "net_moment_μB_per_formula_unit": 0.0, "site_moments_μB": {"Mn": [4.08, -4.08], "Cl1": [0.07, -0.07], "Cl2": [0.04, -0.04]}, "list_of_orders": [{"order": "the ground state's order (spins opposed in all of the Mn–Mn pairs at 3.67 Å, none at 4.74 Å, half at 6.11 Å and none at 6.20 Å)", "energy_meV_per_magnetic_atom": -0.5}, {"order": "spins opposed in all of the Mn–Mn pairs at 3.67 Å, none at 4.74 Å, half at 6.11 Å and all at 6.20 Å", "energy_meV_per_magnetic_atom": -0.4}, {"order": "spins opposed in none of the Mn–Mn pairs at 3.67 Å, none at 4.74 Å, all at 6.11 Å and all at 6.20 Å", "energy_meV_per_magnetic_atom": -0.1}, {"order": "parallel spins", "energy_meV_per_magnetic_atom": 0}, {"order": "spins opposed in all of the Mn–Mn pairs at 3.67 Å, all at 4.74 Å, none at 6.11 Å and all at 6.20 Å", "energy_meV_per_magnetic_atom": 192}]}, "ground_state": {"method": "r²SCAN+U+rVV10", "program": "dft", "energy_above_hull_meV_per_atom": 76}, "notes_on_the_results": {"notes": ["By their coarse meshes of k-points, the list's energies can be several meV off.", "The magnetic order is undecided, since the lowest states are too close to rank with confidence. One of them has a net moment of 9.0 μB per formula unit, and the values are for another. Spins are opposed in all of the Mn–Mn pairs at 3.67 Å and in none at 4.74 Å. The spins form alternating (112) layers, 2.8 Å apart. The pairs that Cl bridges at over 140° are Mn–Cl–Mn at 4.74 Å (180°), all parallel.", "This is the lowest state found from 13 collinear starts. The list's distances and energies, per Mn, are from rougher runs with fewer k-points, on the structure relaxed from parallel spins. With the full k-points, and relaxed only where that promised a gain, this state lies 0.5 meV per Mn below parallel spins. Relaxing this order promised next to no gain, so its structure is the one to which the parallel start relaxed. The gap depends on the order: in r²SCAN+U+rVV10 and on the same k-points, another state, with a net moment of 9.0 μB per formula unit, has a gap that is 0.25 eV narrower. The list leaves out further states, from +0.6 up. In the list, the state at +192 is a metal."]}}